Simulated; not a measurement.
{"formula": "Mo4AlGeC2", "space_group": "P-6m2", "property": "orbital make-up of the electronic states", "method": {"name": "r²SCAN, with Löwdin's projections of the states", "program": "our DFT code", "known_error": "In our tests on 61 crystals, our DFT code and VASP agreed within 0.05 eV on a centre and 1 point on a share nine times in ten, but another choice of orbitals often changes a share by 10 to 60% of itself, and typically moves a centre by 0.1 eV, or by 0.3 for an early metal's d and 0.7 for a metal's p."}, "notes": ["Our DFT code projects the states on free atoms' orbitals, made orthogonal by Löwdin's method, and our own script averages over energy, so counts and shares are approximate.", "A shell's centre is the mean energy of the middle 80% of its filled states, over all its element's atoms, and its marks are the means around their 10% and 90% points. Its count includes its share of the bonds, so a formally empty shell has one too.", "Energies are from the Fermi level, and states are counted down to −17 eV. A shell may have gaps between its marks, so its centre is a mean and needn't be a level. Weight in a distant band can pull a mark far out, and the centre too.", "Densities of states are of both spins, and are converged to about 5%, except beside narrow peaks and in dips. Those at the Fermi level are averaged over about 0.1 eV, so beside a steep edge they take in its tail.", "The rest of the states lies in shells that aren't named, such as most elements' outer s, or in no orbital, as between the atoms. Most metals' empty p shells aren't projected on, so their neighbours' counts and shares take in part of that weight."], "structure": {"cell": {"a": 3.073, "c": 12.988}, "sites": [["Mo", "2g", 0, 0, 0.3452], ["Mo", "2h", "1/3", "2/3", 0.1667], ["Al", "1a", 0, 0, 0], ["Ge", "1d", "1/3", "2/3", 0.5], ["C", "2i", "2/3", "1/3", 0.2547]], "relaxed_in": "r²SCAN", "starting_structure": "a calculated one from the Open Quantum Materials Database"}, "values": {"filled_shells": {"Mo 4d": {"electrons_per_atom": 5.2, "centre_eV": -3.62, "lower_mark_eV": -8.1, "upper_mark_eV": -0.6}, "Al 3p": {"electrons_per_atom": 2.1, "centre_eV": -3.65, "lower_mark_eV": -7.3, "upper_mark_eV": -1.5}, "Ge 4s": {"electrons_per_atom": 1.4, "centre_eV": -9.34, "lower_mark_eV": -11.6, "upper_mark_eV": -4.3}, "Ge 4p": {"electrons_per_atom": 2.7, "centre_eV": -4.11, "lower_mark_eV": -8.2, "upper_mark_eV": -1.4}, "C 2p": {"electrons_per_atom": 3.1, "centre_eV": -5.8, "lower_mark_eV": -7.1, "upper_mark_eV": -3.8}}, "states_at_the_fermi_level_per_eV_per_atom": 0.53, "mean_states_per_eV_per_atom_in_ranges_from_the_fermi_level": {"−1.5 to 0 eV": 0.47, "−0.3 to 0 eV": 0.44, "0 to 0.3 eV": 0.67, "0 to 1.5 eV": 0.74}, "shares_at_the_fermi_level_percent": {"Mo 4d": 80, "C 2p": 5, "Ge 4p": 5, "Al 3p": 3, "Ge 4s": 1, "the rest": 5}, "states_at_the_fermi_level_per_eV_per_atom_of_its_element": {"Mo 4d": 0.84, "Al 3p": 0.15, "Ge 4s": 0.055, "Ge 4p": 0.21, "C 2p": 0.11}}, "ground_state": {"method": "r²SCAN", "program": "our DFT code", "energy_above_hull_meV_per_atom": 96, "magnetic_order": "none"}, "notes_on_the_results": {"notes": ["Within 1.5 eV of the Fermi level the density of states, per eV and atom and averaged over about 0.1 eV, is highest (1.05) at +1.00 eV. Within 1.5 eV of the Fermi level it is lowest (0.32) at −1.05 eV."]}, "run_times": {"this_property": ["Our DFT code, r²SCAN single point with density of states (8 atoms, 507 k-points, 3,125-point k-mesh for the density of states): 42 s on 4 vCPUs (AMD EPYC)."]}}